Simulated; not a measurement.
{"formula": "RbH3Cl4", "space_group": "R-3c", "property": "refractive index and optical absorption", "method": {"name": "r²SCAN by independent particles, moved to HSE06's gap, without excitons, local fields, phonons or spin–orbit coupling", "program": "dft", "known_error": "In our tests on 54 crystals with direct gaps over 1.2 eV, it missed the refractive index measured below the gap by 3% on average, while Abbe numbers were about a quarter too high, and absorption near the edge was often only half the measured."}, "notes": ["The onsets rest on HSE06's gap, which is too narrow in such halides, and leave out excitons, which lower a real edge and so take back part of that error. In our tests on five, that gap lay from 1.5 eV under the measured edge of absorption to 0.3 above it.", "The remaining notes are on the crystal's structure and ground state.", "The gap of a halide in r²SCAN is typically 25 to 35% too narrow, by our tests."], "values": {"refractive_index_at_long_wavelengths": 1.57, "electronic_permittivity": 2.47, "refractive_index_at_589_nm": 1.59, "refractive_index_at_589_nm_by_polarisation": {"across c": 1.63, "along c": 1.51}, "birefringence_at_long_wavelengths": 0.116, "birefringence_at_589_nm": 0.123, "abbe_number": 49, "onset_of_direct_absorption_at_1_per_μm_eV": 7.1, "onset_above_band_gap_eV": 0.09, "onset_of_direct_absorption_at_10_per_μm_eV": 7.73, "direct_absorption_at_589_nm_per_μm": 0, "efficiency_of_an_ideal_solar_cell_0.5_μm_thick_by_direct_absorption_percent": 0.0}, "structure": {"cell": {"a": 9.808, "c": 13.341}, "sites": [["Rb", "6b", 0, 0, 0], ["H", "18e", 0.2011, 0, 0.25], ["Cl", "6a", 0, 0, 0.25], ["Cl", "18e", 0.3378, 0, 0.25]], "relaxed_in": "r²SCAN", "starting_structure": "a calculated one, made by putting other elements into a structure from the Materials Project or the Crystallography Open Database and relaxing it with the learned potential PET-OMat"}, "ground_state": {"method": "r²SCAN", "program": "dft", "energy_above_hull_meV_per_atom": 0, "magnetic_order": "none"}, "notes_on_the_results": {"notes": ["Every transition is moved up by 0.68 eV, which makes the least direct gap 7.07 eV, as in HSE06. The band gap in HSE06 is 7.01 eV, and without phonons nothing is absorbed between the two.", "The transition across r²SCAN's least direct gap, at Γ, is allowed: its Kane energy 2|p|²/m is 5.33 eV, as a mean over polarisations (7.5 across c and 0.98 along c). That is summed over the 4 transitions within about 0.03 eV of the lowest.", "Some polarisation reaches 1 per μm at 7.09 eV, and at 7.21 eV all of them do, a spread of 0.12 eV. By axis, it is first reached at 7.09 eV across c and 7.21 eV along c.", "Up to 14 eV, the mean ε₂, smoothed by 0.1 eV, has peaks of 4.8 at 8.2 eV, 2.9 at 10.2 eV, 2.9 at 10.9 eV and 3.3 at 12.6 eV."]}, "run_times": {"this_property": ["HSE06 single point with band energies (16 atoms, 3×3×3 k-mesh, bands at 6 k-points): 34 s on 16 vCPUs (Intel Xeon).", "r²SCAN single point with independent-particle optics (16 atoms, 54 k-points, 115 bands, k·p interpolation between the k-points): 66 s on 4 vCPUs (Intel Xeon).", "r²SCAN single point with independent-particle optics (16 atoms, 54 k-points, 1 k-point for the optics, 44 empty bands): 21 s on 4 vCPUs (Intel Xeon).", "Together these used 15 vCPU-minutes."]}}